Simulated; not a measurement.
{"formula": "Mn3Sn", "space_group": "P6_3/mmc", "property": "dilute substitutional solute", "of": {"solute": "Bi"}, "method": {"name": "r²SCAN supercell, relaxed in a fixed cell and corrected for its strain", "program": "dft", "known_error": "In pure non-magnetic metals, plain r²SCAN missed 22 measured heats of solution by 0.13 eV on average and up to 0.5, 32 changes of volume by 0.6 Å³ and up to 3.8, with transition metals' the worst, and 18 bindings with a vacancy by 0.07 eV and up to 0.2, and all three heats at saturation were 0.3 to 0.7 eV too high; no compound was checked; no magnet was checked in this functional."}, "notes": ["One atom of Bi took the place of one of Sn or Mn in an antiferromagnetic supercell of 64 atoms that repeats every 10.9 Å, and the atoms were relaxed in the fixed cell. Each of six unlike sites was calculated.", "No site between the atoms was calculated. Each relaxation kept its starting symmetry, so a lower form with less would have been missed. Zero-point motion and the entropy of vibrations are left out.", "The values leave out spin–orbit coupling.", "The remaining notes are on the crystal's structure and ground state.", "A real form can lie above another if it is made at high pressure or temperature. DFT can also misrank two forms, as r²SCAN puts rutile above anatase, and hcp Co above bcc.", "r²SCAN can give a metal moments that are too large, or that the real one lacks, and can choose the wrong order.", "r²SCAN's large moments on Mn made several metals' volumes over 5% too large in our tests."], "caution": "The crystal's structure or ground state is in some doubt; see the notes after the results.", "values": {"replaces": "Sn", "heat_of_solution_from_its_element_eV": 0.69, "chemical_potential_of_the_replaced_atom_for_that_heat_from_its_element_eV": -0.16, "heat_of_solution_at_saturation_eV": 0.78, "change_of_volume_Å3_per_solute_atom": 6.3}, "structure": {"cell": {"a": 5.744, "c": 4.621}, "sites": [["Mn", "6h", 0.8381, 0.6762, 0.25], ["Sn", "2c", "1/3", "2/3", 0.25]], "relaxed_in": "r²SCAN", "starting_structure": "a measured one from the Crystallography Open Database"}, "ground_state": {"method": "r²SCAN", "program": "dft", "energy_above_hull_meV_per_atom": 17, "magnetic_order": "antiferromagnetic"}, "notes_on_the_results": {"notes": ["Its heat of solution on Sn is 0.69 eV, counted from rhombohedral Bi (space group R-3m). That is for the growth of the host that favours the solute most, with a chemical potential, counted from the element at 0 K, of −0.16 eV for Sn, in equilibrium with elemental Mn. It would be 0.74 eV on Sn, 1.75 eV on Mn, 1.77 eV on Mn, 1.88 eV on Mn and 1.91 eV on Mn, in the growth that favours each. At saturation the heat on Sn is 0.78 eV, with chemical potentials, counted from the elements at 0 K, of −0.09 eV for Bi and −0.16 eV for Sn, in equilibrium with elemental Mn and solid MnBi from the Materials Project. The higher that is, the less dissolves.", "Relaxing moves the nearest atoms: 12 Mn by 0.05 Å outwards on average. By the cell's stress and the host's bulk modulus, each atom of Bi would swell the crystal by 6.3 Å³, or 38% of a mean atom's volume. The Bi has next to no moment.", "The remaining notes are on the crystal's structure and ground state.", "The crystal lies 17 meV per atom above another structure of this formula, one built by analogy with a form of Ni₃Sn, in space group Pm-3m.", "A non-collinear magnetic order, of which none was calculated, is likely to be lower.", "In its magnetic order, a distortion strains the crystal by up to 0.4% and shifts atoms by up to 0.04 Å, which is averaged out in the structure that is given."]}, "run_times": {"this_property": ["Choice of a supercell: 2 s on 16 vCPUs (Intel Xeon).", "r²SCAN single point, 8 runs (spin-polarised): from 65 s (16 atoms, 756 k-points) to 9.9 min (64 atoms, 189 k-points) on 16 vCPUs (AMD EPYC), summing to 41 min.", "r²SCAN single point (64 atoms, 189 k-points, spin-polarised): 5.6 min on 32 vCPUs (AMD EPYC).", "r²SCAN relaxation in a fixed cell, 12 runs (64 atoms, 16 k-points, spin-polarised): from 88 s (4 steps) to 3.2 min (6 steps) on 16 vCPUs (AMD EPYC), summing to 26 min.", "Together these used 21 vCPU-hours.", "Its runs, timed or not, include those on the perfect crystal, but not any shared ones behind its elements' energies and its competing phases."]}}